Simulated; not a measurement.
{"formula": "Li2Cr3PaN6", "space_group": "C2/m", "property": "band gap", "method": {"name": "HSE06, without phonons or spin–orbit coupling", "program": "dft", "known_error": "In our tests on 44 magnetic insulators of 3d metals, HSE06 missed the measured gap, mostly an edge of absorption, by 0.7 eV on average, and was usually too wide."}, "notes": ["The least direct gap is taken within one spin.", "HSE06 can open a false gap in a magnetic chalcogenide, pnictide or intermetallic compound of V, Cr, Fe, Co or Ni that is really a metal, or make a real gap far too wide: in one of our tests three times the measured one.", "HSE06 with spin–orbit coupling isn't set up here for magnets.", "Spin–orbit coupling, which is left out, may change this gap.", "Coordinates of k are in the reciprocal axes of the conventional cell.", "The remaining notes are on the crystal's structure and ground state.", "Few compounds of Pa have been made, so a missing competing phase is likelier than usual.", "DFT can miss strong correlation in the 5f bands of protactinium, so the real states at the Fermi level may be quite different.", "r²SCAN can give a metal moments that are too large, or that the real one lacks, and can choose the wrong order."], "caution": "The crystal's structure or ground state is in some doubt; see the notes after the results.", "structure": {"cell": {"a": 5.148, "b": 8.865, "c": 5.385, "beta": 106.97}, "sites": [["Li", "4g", 0, 0.1625, 0], ["Cr", "2c", 0, 0, 0.5], ["Cr", "4h", 0, 0.3188, 0.5], ["Pa", "2b", 0, 0.5, 0], ["N", "4i", 0.2653, 0, 0.2825], ["N", "8j", 0.2332, 0.1655, 0.7178]], "relaxed_in": "r²SCAN", "starting_structure": "a calculated one from the Alexandria database"}, "values": {"band_gap_eV": 0.07, "gap_type": "indirect", "valence_top_at": "zone-boundary point k = (0, 1, 0)", "conduction_bottom_at": "Γ", "least_direct_gap_eV": 0.16, "least_direct_gap_at": "zone-boundary point k = (0, 1, 0)", "band_gap_with_spin_orbit_eV": null}, "ground_state": {"method": "r²SCAN", "program": "dft", "energy_above_hull_meV_per_atom": 66, "band_gap_eV": 0.0, "band_gap_with_spin_orbit_eV": 0.0, "magnetic_order": "ferrimagnetic", "kind_of_order_is_decided_in_this_method": false}, "notes_on_the_results": {"notes": ["Both edges belong to the majority spin.", "The remaining notes are on the crystal's structure and ground state.", "The magnetic order is undecided, since most of the net moment is that of Cr spins, alone or in chains or layers, on which the other spins' couplings largely cancel, and no order was obtained that differs only in that these alternate.", "In its magnetic order, a distortion shifts atoms by up to 0.05 Å, which is averaged out in the structure that is given.", "Without a U, r²SCAN may turn an insulating nitride with moments into a metal: in our tests HSE06 opened a gap of over 0.3 eV in 12 of 40 such metals."]}, "run_times": {"this_property": ["HSE06 single point with band energies, 3 runs (12 atoms, 135 k-points, spin-polarised): from 9.5 min (bands at 5 k-points) to 18 min (bands at 12 k-points) on 16 vCPUs (Intel Xeon), summing to 38 min.", "PBEsol+U single point, 6 runs (12 atoms, 3×3×3 k-mesh, spin-polarised): 13 to 32 s each on 4 vCPUs (Intel Xeon), summing to 2.6 min.", "PBEsol+U search for the lowest filling of the orbitals (12 atoms, 3×3×3 k-mesh, spin-polarised, light settings): 1.8 min on 4 vCPUs (Intel Xeon).", "Together these used 10 vCPU-hours."]}}